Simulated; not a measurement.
{"material": "amorphous B₂Hf₂O₇ on InAs", "family": "amorphous insulators on silicon, germanium and other cubic channels", "design": {"channel": "InAs", "host": "B", "guest": "Hf", "share": 0.5, "nitrogen": 0}, "what": "one periodic stack of amorphous B₂Hf₂O₇ and InAs(001), with two interfaces", "formula": "Hf30In48As40B30O117", "method": "A stack is periodic, with two abrupt interfaces on InAs(001), and has no native oxide, interlayer, hydrogen or fixed charge. Both of the channel's faces end in In. The insulator has just enough extra anions to take the electrons of the faces' cut bonds. The insulator was melted and quenched between the faces by the learned potential PET-MAD, with every mass set to 25 u, under restraints that keep the channel whole, its back bonds free of anions, the anions apart and the film unpolarised. Then r²SCAN relaxed it for up to about eight steps at one k-point, with the channel's inner planes held, and lined up the two sides by the potentials at their atoms. The insulator's edges are medians over 6 cells of the glass alone, which PET-MAD quenched and r²SCAN relaxed. They are from PBE0 with 1/ε∞ of exact exchange, in one snapshot of PET-MAD's zero-point and 300 K vibrations. The channel's edges are HSE06's at r²SCAN's lattice, with the valence edge raised as spin–orbit coupling raises r²SCAN's. The code is our DFT code, but for the channel's lattice and spin–orbit shift and the glass's ε∞, which are VASP's.", "check_against_measurements": {"summary": "This method failed its check, against internal photoemission from one group on 12 channels and photoemission from seven groups on silicon. Between channels, a change in the insulator's conduction edge over the channel's valence edge was 0.68 eV off (root mean square), where 0.5 was allowed and predicting no change gives 0.70. A change of insulator was 0.69 eV off for electrons, against 0.64, and 0.87 for holes, against 0.92. Without silica, both were about twice as far off as predicting no change. Against internal photoemission, the conduction edges of insulators other than silica lay 0.5 eV too low on silicon, on average, and 0.5 eV too high on germanium. Barriers for holes were 0.7 eV too high on average, and Al₂O₃'s and HfO₂'s on silicon 0.9 to 2.3 eV too high. Nine of the alloy channels weren't compared, SiGe among them. The channel's gap, which the barrier for electrons subtracts, is unchecked, as are the density, the permittivity and the bonds.", "properties": {}}, "caveats": ["The potential feels no long-range field, and it sets where the ions near the interface end up, and so the interface's dipole. Melting eight pairs again in r²SCAN moved their mean barriers by up to 0.7 eV, and the standard errors leave that out.", "A stack has a gap if r²SCAN gives it over 0.3 eV at its one k-point. The others are averaged in, and the mean is unsound if they are the majority.", "By our own rule, a cell is partly crystallised if its cations' strongest Bragg peak is over half a perfect crystal's. Glassy ones have 0.15 to 0.4 of it, and some lie between.", "The hybrid's gaps of these glasses can miss those of real films by about 2 eV either way. Silica's is 9.9 eV against a measured 8.9 (Afanas'ev and Stesmans, 2000)."], "this_stack": {"electron_barrier_ev": 4.125, "hole_barrier_ev": 2.961, "r2scan_gap_at_one_k_point_ev": 1.149}, "mean_of_all_stacks": {"electron_barrier_ev": 4.048, "hole_barrier_ev": 3.04, "percent_with_a_gap": 100.0}, "partly_crystallised": false, "strongest_bragg_peak_of_the_cations": 0.126, "mean_atom_of_the_channel_faces": {"bonds_to_insulator_anions": 2.625, "bonds_to_insulator_cations": 0.188, "bonds_along_the_face": 0.0, "share_with_under_four_bonds": 0.0}, "largest_force_left_ev_angstrom": 0.089, "quench_ps": 13.8, "structure_from_learned_potential": {"lattice_angstrom": [[12.219, 0.0, 0.0], [0.0, 12.219, 0.0], [0.0, 0.0, 33.062]], "sites_fractional": [["In", 0.0002, 0.9859, 0.4685], ["In", 0.2329, 0.2648, 0.4529], ["In", 0.9563, 0.4929, 0.4605], ["In", 0.2136, 0.7142, 0.4474], ["In", 0.4787, 0.026, 0.4678], ["In", 0.7699, 0.2553, 0.4651], ["In", 0.4761, 0.4619, 0.4591], ["In", 0.6489, 0.7644, 0.4746], ["As", 0.1015, 0.3868, 0.4126], ["As", 0.3575, 0.1254, 0.413], ["As", 0.1081, 0.8699, 0.4128], ["As", 0.3752, 0.6101, 0.4134], ["As", 0.6302, 0.3644, 0.417], ["As", 0.8813, 0.1167, 0.419], ["As", 0.6009, 0.8939, 0.4164], ["As", 0.8407, 0.6392, 0.4218], ["In", 0.9948, 0.2433, 0.3689], ["In", 0.2424, 0.9935, 0.3684], ["In", 0.9807, 0.734, 0.3703], ["In", 0.2435, 0.4935, 0.3671], ["In", 0.4977, 0.2446, 0.3704], ["In", 0.7508, 0.9994, 0.3709], ["In", 0.4977, 0.7487, 0.3694], ["In", 0.7484, 0.5006, 0.3711], ["As", 0.125, 0.125, 0.3234], ["As", 0.375, 0.375, 0.3234], ["As", 0.125, 0.625, 0.3234], ["As", 0.375, 0.875, 0.3234], ["As", 0.625, 0.125, 0.3234], ["As", 0.875, 0.375, 0.3234], ["As", 0.625, 0.625, 0.3234], ["As", 0.875, 0.875, 0.3234], ["In", 0.0, 0.0, 0.2772], ["In", 0.25, 0.25, 0.2772], ["In", 0.0, 0.5, 0.2772], ["In", 0.25, 0.75, 0.2772], ["In", 0.5, 0.0, 0.2772], ["In", 0.75, 0.25, 0.2772], ["In", 0.5, 0.5, 0.2772], ["In", 0.75, 0.75, 0.2772], ["As", 0.125, 0.375, 0.231], ["As", 0.375, 0.125, 0.231], ["As", 0.125, 0.875, 0.231], ["As", 0.375, 0.625, 0.231], ["As", 0.625, 0.375, 0.231], ["As", 0.875, 0.125, 0.231], ["As", 0.625, 0.875, 0.231], ["As", 0.875, 0.625, 0.231], ["In", 0.0, 0.25, 0.1848], ["In", 0.25, 0.0, 0.1848], ["In", 0.0, 0.75, 0.1848], ["In", 0.25, 0.5, 0.1848], ["In", 0.5, 0.25, 0.1848], ["In", 0.75, 0.0, 0.1848], ["In", 0.5, 0.75, 0.1848], ["In", 0.75, 0.5, 0.1848], ["As", 0.125, 0.125, 0.1386], ["As", 0.375, 0.375, 0.1386], ["As", 0.125, 0.625, 0.1386], ["As", 0.375, 0.875, 0.1386], ["As", 0.625, 0.125, 0.1386], ["As", 0.875, 0.375, 0.1386], ["As", 0.625, 0.625, 0.1386], ["As", 0.875, 0.875, 0.1386], ["In", 0.9882, 0.0113, 0.0937], ["In", 0.2521, 0.2495, 0.0936], ["In", 0.9994, 0.4961, 0.0907], ["In", 0.2446, 0.7531, 0.0954], ["In", 0.5032, 0.9987, 0.0957], ["In", 0.7534, 0.2527, 0.0913], ["In", 0.5002, 0.5014, 0.0937], ["In", 0.7485, 0.7506, 0.0929], ["As", 0.1343, 0.3714, 0.0443], ["As", 0.3959, 0.1388, 0.0526], ["As", 0.1234, 0.8869, 0.0527], ["As", 0.3597, 0.6173, 0.0494], ["As", 0.642, 0.3994, 0.0473], ["As", 0.8914, 0.1445, 0.043], ["As", 0.6337, 0.8888, 0.0467], ["As", 0.8669, 0.622, 0.0469], ["In", 0.0437, 0.2566, 0.9846], ["In", 0.262, 0.0143, 0.0148], ["In", 0.0101, 0.7452, 0.0119], ["In", 0.2285, 0.5176, 0.9951], ["In", 0.507, 0.2863, 0.0058], ["In", 0.7331, 0.0494, 0.0039], ["In", 0.4636, 0.7839, 0.0216], ["In", 0.7679, 0.4997, 0.9885], ["O", 0.2495, 0.7907, 0.6261], ["O", 0.1573, 0.2124, 0.7724], ["O", 0.3577, 0.3537, 0.4837], ["O", 0.1315, 0.9462, 0.7695], ["Hf", 0.1776, 0.3877, 0.8856], ["O", 0.5637, 0.9549, 0.6627], ["O", 0.8519, 0.2946, 0.7349], ["O", 0.4727, 0.4917, 0.8287], ["Hf", 0.9506, 0.645, 0.614], ["B", 0.1104, 0.1781, 0.5149], ["B", 0.1073, 0.5711, 0.5143], ["O", 0.7348, 0.6815, 0.8398], ["Hf", 0.3208, 0.8963, 0.9323], ["O", 0.9884, 0.4871, 0.6073], ["B", 0.2011, 0.291, 0.7966], ["O", 0.3588, 0.3214, 0.5816], ["O", 0.5293, 0.89, 0.7582], ["Hf", 0.9654, 0.8764, 0.561], ["O", 0.8818, 0.9599, 0.5158], ["B", 0.5197, 0.6352, 0.7484], ["Hf", 0.2302, 0.9987, 0.5303], ["O", 0.3937, 0.0235, 0.7733], ["B", 0.2809, 0.6603, 0.5396], ["Hf", 0.6372, 0.247, 0.9262], ["O", 0.6838, 0.6275, 0.5116], ["B", 0.5978, 0.1562, 0.5174], ["B", 0.4467, 0.9613, 0.7454], ["O", 0.931, 0.19, 0.5607], ["O", 0.1965, 0.5182, 0.9307], ["O", 0.5769, 0.6367, 0.5676], ["O", 0.7476, 0.4607, 0.794], ["B", 0.0661, 0.593, 0.7683], ["Hf", 0.7981, 0.8448, 0.833], ["O", 0.3576, 0.6569, 0.567], ["O", 0.6956, 0.0442, 0.5972], ["B", 0.1504, 0.7433, 0.6214], ["B", 0.4209, 0.0091, 0.8135], ["B", 0.3842, 0.8068, 0.5003], ["O", 0.3626, 0.7852, 0.8807], ["B", 0.8799, 0.9845, 0.706], ["O", 0.9989, 0.5058, 0.7619], ["O", 0.4895, 0.7066, 0.9627], ["Hf", 0.3125, 0.221, 0.9401], ["O", 0.9816, 0.8322, 0.9612], ["Hf", 0.3619, 0.6832, 0.6989], ["B", 0.2925, 0.8759, 0.6013], ["O", 0.6288, 0.78, 0.6172], ["O", 0.9817, 0.9981, 0.8849], ["B", 0.1815, 0.5521, 0.6564], ["O", 0.905, 0.0587, 0.7369], ["O", 0.4169, 0.5751, 0.9149], ["O", 0.7629, 0.9965, 0.853], ["O", 0.6899, 0.8426, 0.5286], ["O", 0.5636, 0.2221, 0.5508], ["O", 0.6389, 0.527, 0.8826], ["O", 0.8055, 0.0201, 0.6787], ["O", 0.2456, 0.7676, 0.8272], ["Hf", 0.7088, 0.9325, 0.6394], ["O", 0.2434, 0.5753, 0.6879], ["Hf", 0.317, 0.5129, 0.7984], ["B", 0.5112, 0.0626, 0.9158], ["Hf", 0.7531, 0.1574, 0.7351], ["O", 0.0287, 0.6997, 0.7672], ["B", 0.5975, 0.6945, 0.9493], ["Hf", 0.7291, 0.0013, 0.5423], ["O", 0.7957, 0.0027, 0.9501], ["O", 0.6586, 0.6095, 0.9614], ["O", 0.9828, 0.0175, 0.5908], ["Hf", 0.3719, 0.2965, 0.6381], ["O", 0.6568, 0.2101, 0.6909], ["O", 0.6723, 0.2898, 0.6262], ["B", 0.5883, 0.586, 0.5302], ["O", 0.4177, 0.6095, 0.6429], ["O", 0.1864, 0.5981, 0.542], ["Hf", 0.2309, 0.6659, 0.892], ["B", 0.1765, 0.1534, 0.6819], ["O", 0.8797, 0.3618, 0.4929], ["O", 0.4122, 0.9629, 0.7065], ["O", 0.5436, 0.6573, 0.7088], ["O", 0.5019, 0.067, 0.8307], ["B", 0.0792, 0.4208, 0.6144], ["O", 0.7603, 0.2088, 0.8828], ["O", 0.0783, 0.6026, 0.9874], ["O", 0.3282, 0.129, 0.5248], ["O", 0.9103, 0.2181, 0.9416], ["O", 0.7664, 0.7915, 0.6803], ["O", 0.1714, 0.3005, 0.8361], ["O", 0.8126, 0.869, 0.5919], ["O", 0.2265, 0.9557, 0.5874], ["Hf", 0.4869, 0.4314, 0.8896], ["B", 0.3257, 0.8321, 0.8455], ["O", 0.5416, 0.3726, 0.9435], ["Hf", 0.9635, 0.3508, 0.5491], ["Hf", 0.0609, 0.085, 0.763], ["O", 0.1029, 0.1019, 0.6997], ["O", 0.8513, 0.7846, 0.8897], ["B", 0.6086, 0.2315, 0.656], ["O", 0.941, 0.7121, 0.6695], ["B", 0.4047, 0.6574, 0.9409], ["Hf", 0.6402, 0.5497, 0.8213], ["O", 0.7094, 0.8603, 0.7844], ["O", 0.6169, 0.0814, 0.9037], ["O", 0.5873, 0.6474, 0.7788], ["B", 0.9817, 0.989, 0.8417], ["O", 0.2779, 0.3666, 0.7822], ["O", 0.0842, 0.3302, 0.5924], ["Hf", 0.8498, 0.4476, 0.7488], ["O", 0.4303, 0.4271, 0.663], ["O", 0.9272, 0.8825, 0.7047], ["Hf", 0.0151, 0.5406, 0.9337], ["O", 0.0928, 0.2839, 0.5103], ["O", 0.397, 0.8682, 0.5888], ["O", 0.1402, 0.109, 0.483], ["O", 0.8052, 0.3679, 0.5764], ["O", 0.5749, 0.0326, 0.5214], ["B", 0.4833, 0.518, 0.65], ["O", 0.1592, 0.4479, 0.643], ["O", 0.9615, 0.8827, 0.8288], ["O", 0.7193, 0.1546, 0.512], ["O", 0.6341, 0.1785, 0.9828], ["O", 0.1765, 0.8469, 0.9064], ["B", 0.6387, 0.9233, 0.7621], ["O", 0.5321, 0.1905, 0.4825], ["O", 0.8586, 0.5845, 0.9371], ["O", 0.2634, 0.0542, 0.9511], ["O", 0.1028, 0.6124, 0.4759], ["O", 0.1546, 0.2738, 0.9336], ["O", 0.3435, 0.3415, 0.8978], ["O", 0.6986, 0.1974, 0.7897], ["Hf", 0.4703, 0.7282, 0.6044], ["Hf", 0.0088, 0.8314, 0.9057], ["Hf", 0.6396, 0.1528, 0.841], ["O", 0.4805, 0.7641, 0.4937], ["O", 0.438, 0.8064, 0.6649], ["O", 0.3523, 0.9158, 0.4968], ["O", 0.5035, 0.2114, 0.646], ["B", 0.0018, 0.1102, 0.5703], ["O", 0.4578, 0.9672, 0.9154], ["B", 0.7366, 0.3254, 0.5997], ["O", 0.4645, 0.1595, 0.9297], ["Hf", 0.746, 0.6546, 0.9014], ["O", 0.9023, 0.7083, 0.5591], ["O", 0.5921, 0.5276, 0.6452], ["Hf", 0.8357, 0.0739, 0.9021], ["O", 0.3542, 0.8832, 0.9914], ["O", 0.3562, 0.9339, 0.8343], ["O", 0.5223, 0.5079, 0.5161], ["O", 0.9941, 0.0772, 0.8188], ["O", 0.064, 0.6704, 0.8966], ["O", 0.3442, 0.3071, 0.9869], ["O", 0.289, 0.7379, 0.5075], ["Hf", 0.6954, 0.6333, 0.6717], ["O", 0.942, 0.3971, 0.9676], ["O", 0.1786, 0.5871, 0.7768], ["O", 0.0621, 0.7841, 0.6017], ["O", 0.3049, 0.7071, 0.9469], ["O", 0.7775, 0.5378, 0.7066], ["O", 0.6356, 0.7626, 0.9209], ["Hf", 0.7308, 0.7244, 0.5699], ["O", 0.265, 0.7796, 0.7291], ["O", 0.2493, 0.5315, 0.8542], ["O", 0.7647, 0.3552, 0.9467], ["O", 0.2495, 0.2062, 0.6633], ["Hf", 0.1625, 0.7903, 0.7732], ["B", 0.4734, 0.9085, 0.6775], ["Hf", 0.4178, 0.2605, 0.5306], ["O", 0.5687, 0.2896, 0.8683], ["O", 0.7865, 0.624, 0.6188], ["B", 0.8709, 0.3216, 0.9488], ["O", 0.0251, 0.4359, 0.8896], ["O", 0.0261, 0.4979, 0.5232], ["O", 0.1295, 0.6368, 0.6342], ["O", 0.4079, 0.6043, 0.7536], ["B", 0.8799, 0.7936, 0.6853], ["O", 0.108, 0.1199, 0.5516], ["O", 0.0913, 0.9064, 0.5188], ["O", 0.6709, 0.0167, 0.745]]}, "structure_after_r2scan": {"lattice_angstrom": [[12.219, 0.0, 0.0], [0.0, 12.219, 0.0], [0.0, 0.0, 33.062]], "sites_fractional": [["In", 0.0082, 0.9886, 0.4663], ["In", 0.2378, 0.2718, 0.4537], ["In", 0.9652, 0.4982, 0.4601], ["In", 0.2215, 0.7249, 0.4492], ["In", 0.4853, 0.0326, 0.4652], ["In", 0.7751, 0.2648, 0.4639], ["In", 0.4823, 0.4667, 0.4581], ["In", 0.6595, 0.7674, 0.4746], ["As", 0.1065, 0.3903, 0.4117], ["As", 0.36, 0.1316, 0.4125], ["As", 0.1129, 0.8717, 0.4113], ["As", 0.379, 0.6165, 0.4141], ["As", 0.6343, 0.369, 0.4155], ["As", 0.8842, 0.121, 0.4189], ["As", 0.6071, 0.8962, 0.416], ["As", 0.8457, 0.6428, 0.4219], ["In", 0.998, 0.246, 0.3691], ["In", 0.2464, 0.9974, 0.3683], ["In", 0.9837, 0.7354, 0.3702], ["In", 0.2481, 0.4985, 0.3676], ["In", 0.5013, 0.248, 0.3701], ["In", 0.7544, 0.003, 0.371], ["In", 0.5018, 0.7524, 0.3697], ["In", 0.7522, 0.5049, 0.3709], ["As", 0.125, 0.125, 0.3234], ["As", 0.375, 0.375, 0.3234], ["As", 0.125, 0.625, 0.3234], ["As", 0.375, 0.875, 0.3234], ["As", 0.625, 0.125, 0.3234], ["As", 0.875, 0.375, 0.3234], ["As", 0.625, 0.625, 0.3234], ["As", 0.875, 0.875, 0.3234], ["In", 0.0, 0.0, 0.2772], ["In", 0.25, 0.25, 0.2772], ["In", 0.0, 0.5, 0.2772], ["In", 0.25, 0.75, 0.2772], ["In", 0.5, 0.0, 0.2772], ["In", 0.75, 0.25, 0.2772], ["In", 0.5, 0.5, 0.2772], ["In", 0.75, 0.75, 0.2772], ["As", 0.125, 0.375, 0.231], ["As", 0.375, 0.125, 0.231], ["As", 0.125, 0.875, 0.231], ["As", 0.375, 0.625, 0.231], ["As", 0.625, 0.375, 0.231], ["As", 0.875, 0.125, 0.231], ["As", 0.625, 0.875, 0.231], ["As", 0.875, 0.625, 0.231], ["In", 0.0, 0.25, 0.1848], ["In", 0.25, 0.0, 0.1848], ["In", 0.0, 0.75, 0.1848], ["In", 0.25, 0.5, 0.1848], ["In", 0.5, 0.25, 0.1848], ["In", 0.75, 0.0, 0.1848], ["In", 0.5, 0.75, 0.1848], ["In", 0.75, 0.5, 0.1848], ["As", 0.125, 0.125, 0.1386], ["As", 0.375, 0.375, 0.1386], ["As", 0.125, 0.625, 0.1386], ["As", 0.375, 0.875, 0.1386], ["As", 0.625, 0.125, 0.1386], ["As", 0.875, 0.375, 0.1386], ["As", 0.625, 0.625, 0.1386], ["As", 0.875, 0.875, 0.1386], ["In", 0.9925, 0.0068, 0.0925], ["In", 0.2546, 0.2465, 0.0932], ["In", 0.0007, 0.4946, 0.0904], ["In", 0.2472, 0.7497, 0.0945], ["In", 0.5056, 0.997, 0.0939], ["In", 0.7548, 0.251, 0.0902], ["In", 0.502, 0.5001, 0.0927], ["In", 0.7514, 0.7476, 0.0917], ["As", 0.136, 0.3683, 0.0445], ["As", 0.3957, 0.137, 0.0498], ["As", 0.1257, 0.8804, 0.0502], ["As", 0.3565, 0.608, 0.0479], ["As", 0.6444, 0.3976, 0.046], ["As", 0.8945, 0.1412, 0.0419], ["As", 0.6331, 0.8822, 0.0444], ["As", 0.8699, 0.6162, 0.0451], ["In", 0.0516, 0.2506, 0.9843], ["In", 0.2668, 0.0047, 0.0126], ["In", 0.0209, 0.73, 0.0093], ["In", 0.2391, 0.4954, 0.9907], ["In", 0.5084, 0.285, 0.0035], ["In", 0.7355, 0.0431, 0.0028], ["In", 0.4642, 0.7718, 0.0196], ["In", 0.7749, 0.4904, 0.9866], ["O", 0.2726, 0.7862, 0.6188], ["O", 0.1767, 0.1949, 0.7689], ["O", 0.3648, 0.3598, 0.4835], ["O", 0.151, 0.9265, 0.7703], ["Hf", 0.183, 0.3759, 0.8812], ["O", 0.5838, 0.9477, 0.6576], ["O", 0.8674, 0.2865, 0.7355], ["O", 0.4862, 0.4793, 0.8263], ["Hf", 0.9711, 0.6433, 0.6099], ["B", 0.1176, 0.1767, 0.5124], ["B", 0.1237, 0.5684, 0.5121], ["O", 0.742, 0.6729, 0.8399], ["Hf", 0.3205, 0.8885, 0.9293], ["O", 0.0056, 0.4829, 0.6034], ["B", 0.2159, 0.277, 0.7927], ["O", 0.3744, 0.3117, 0.5829], ["O", 0.5479, 0.8812, 0.751], ["Hf", 0.9801, 0.874, 0.5588], ["O", 0.8938, 0.9595, 0.514], ["B", 0.5416, 0.6199, 0.7451], ["Hf", 0.2413, 0.0, 0.5261], ["O", 0.4165, 0.0162, 0.7681], ["B", 0.3008, 0.6525, 0.5377], ["Hf", 0.6425, 0.2363, 0.9258], ["O", 0.6994, 0.6249, 0.5084], ["B", 0.6072, 0.1593, 0.5156], ["B", 0.4657, 0.9542, 0.7392], ["O", 0.9428, 0.1907, 0.5597], ["O", 0.2032, 0.5052, 0.9263], ["O", 0.6008, 0.6224, 0.5665], ["O", 0.7708, 0.4539, 0.795], ["B", 0.089, 0.5818, 0.7629], ["Hf", 0.8015, 0.8391, 0.8347], ["O", 0.3805, 0.6423, 0.5637], ["O", 0.7201, 0.0296, 0.5934], ["B", 0.1726, 0.741, 0.6149], ["B", 0.4424, 0.9878, 0.8076], ["B", 0.3981, 0.8079, 0.5007], ["O", 0.3742, 0.7774, 0.8798], ["B", 0.9005, 0.9787, 0.7027], ["O", 0.0217, 0.494, 0.7594], ["O", 0.4913, 0.6813, 0.963], ["Hf", 0.3138, 0.2177, 0.9402], ["O", 0.9995, 0.8195, 0.9583], ["Hf", 0.389, 0.6741, 0.6953], ["B", 0.318, 0.872, 0.5947], ["O", 0.6499, 0.7703, 0.6145], ["O", 0.9954, 0.988, 0.883], ["B", 0.202, 0.551, 0.6503], ["O", 0.9277, 0.053, 0.7334], ["O", 0.4151, 0.566, 0.9104], ["O", 0.7728, 0.994, 0.8539], ["O", 0.7093, 0.8405, 0.5288], ["O", 0.5717, 0.2172, 0.5505], ["O", 0.6461, 0.5154, 0.8822], ["O", 0.8264, 0.0133, 0.6751], ["O", 0.2651, 0.7419, 0.8255], ["Hf", 0.7316, 0.9206, 0.6369], ["O", 0.2647, 0.5773, 0.6813], ["Hf", 0.3353, 0.498, 0.7947], ["B", 0.5066, 0.0595, 0.915], ["Hf", 0.7722, 0.1479, 0.7355], ["O", 0.0536, 0.6887, 0.7597], ["B", 0.5978, 0.6828, 0.9476], ["Hf", 0.7403, 0.0047, 0.5371], ["O", 0.806, 0.004, 0.9488], ["O", 0.6744, 0.6145, 0.9624], ["O", 0.9957, 0.0156, 0.5882], ["Hf", 0.3959, 0.2855, 0.6387], ["O", 0.67, 0.2043, 0.6939], ["O", 0.7123, 0.2654, 0.6283], ["B", 0.6095, 0.5761, 0.5281], ["O", 0.4509, 0.5989, 0.64], ["O", 0.2082, 0.5877, 0.5384], ["Hf", 0.2425, 0.6512, 0.8872], ["B", 0.2072, 0.1317, 0.6823], ["O", 0.8881, 0.367, 0.4921], ["O", 0.4311, 0.9585, 0.7004], ["O", 0.5681, 0.6481, 0.7061], ["O", 0.5204, 0.042, 0.8277], ["B", 0.098, 0.4178, 0.6106], ["O", 0.7661, 0.1971, 0.8839], ["O", 0.088, 0.5874, 0.9843], ["O", 0.3358, 0.1343, 0.5194], ["O", 0.9214, 0.2107, 0.9392], ["O", 0.7885, 0.7818, 0.6789], ["O", 0.18, 0.289, 0.8315], ["O", 0.8424, 0.8484, 0.5951], ["O", 0.2544, 0.956, 0.5825], ["Hf", 0.4945, 0.4169, 0.8867], ["B", 0.3451, 0.8121, 0.8422], ["O", 0.5482, 0.3659, 0.9421], ["Hf", 0.9755, 0.3523, 0.5482], ["Hf", 0.0826, 0.065, 0.7608], ["O", 0.1366, 0.0718, 0.6983], ["O", 0.8531, 0.7786, 0.8914], ["B", 0.634, 0.2217, 0.6567], ["O", 0.965, 0.7084, 0.6655], ["B", 0.4056, 0.6449, 0.9384], ["Hf", 0.6565, 0.5379, 0.8209], ["O", 0.7178, 0.8509, 0.785], ["O", 0.6125, 0.0733, 0.9035], ["O", 0.6085, 0.6288, 0.776], ["B", 0.9926, 0.9759, 0.8401], ["O", 0.2943, 0.3521, 0.779], ["O", 0.1027, 0.3272, 0.5885], ["Hf", 0.87, 0.4393, 0.7489], ["O", 0.4528, 0.418, 0.6622], ["O", 0.9484, 0.8769, 0.7018], ["Hf", 0.0227, 0.5302, 0.9303], ["O", 0.1008, 0.2826, 0.5076], ["O", 0.4218, 0.8591, 0.5824], ["O", 0.1454, 0.1085, 0.4802], ["O", 0.816, 0.3686, 0.5753], ["O", 0.5866, 0.0328, 0.517], ["B", 0.5119, 0.5051, 0.6484], ["O", 0.1771, 0.4461, 0.6391], ["O", 0.9649, 0.8693, 0.8289], ["O", 0.7288, 0.1607, 0.5103], ["O", 0.6384, 0.1739, 0.9831], ["O", 0.1833, 0.8407, 0.9002], ["B", 0.6563, 0.9117, 0.7586], ["O", 0.5422, 0.1968, 0.4813], ["O", 0.8651, 0.5712, 0.9343], ["O", 0.2621, 0.0485, 0.95], ["O", 0.1129, 0.6164, 0.4749], ["O", 0.1574, 0.2659, 0.9315], ["O", 0.3484, 0.3271, 0.8954], ["O", 0.7152, 0.1785, 0.7903], ["Hf", 0.4925, 0.7187, 0.6005], ["Hf", 0.0177, 0.8183, 0.9025], ["Hf", 0.6535, 0.1313, 0.8412], ["O", 0.4946, 0.7639, 0.4955], ["O", 0.4577, 0.7989, 0.6603], ["O", 0.3645, 0.9157, 0.4938], ["O", 0.5312, 0.2058, 0.6431], ["B", 0.0135, 0.1098, 0.5685], ["O", 0.447, 0.969, 0.9093], ["B", 0.7587, 0.3157, 0.6], ["O", 0.4659, 0.1537, 0.9334], ["Hf", 0.7497, 0.6475, 0.9014], ["O", 0.9219, 0.7007, 0.554], ["O", 0.6214, 0.5082, 0.6451], ["Hf", 0.8587, 0.0743, 0.9028], ["O", 0.3619, 0.8763, 0.9882], ["O", 0.3794, 0.9017, 0.8225], ["O", 0.5452, 0.4958, 0.5145], ["O", 0.0104, 0.0603, 0.8157], ["O", 0.0739, 0.6592, 0.8931], ["O", 0.3427, 0.3206, 0.9841], ["O", 0.3029, 0.7401, 0.5088], ["Hf", 0.7205, 0.6219, 0.6698], ["O", 0.9512, 0.3882, 0.9655], ["O", 0.2023, 0.5767, 0.7709], ["O", 0.0836, 0.784, 0.5964], ["O", 0.3074, 0.6975, 0.9439], ["O", 0.8027, 0.5308, 0.7061], ["O", 0.6245, 0.7474, 0.9164], ["Hf", 0.7525, 0.7152, 0.5675], ["O", 0.2982, 0.7717, 0.7274], ["O", 0.2588, 0.5152, 0.8493], ["O", 0.7726, 0.344, 0.9461], ["O", 0.2754, 0.1936, 0.6652], ["Hf", 0.1906, 0.7722, 0.7697], ["B", 0.493, 0.9021, 0.6721], ["Hf", 0.4281, 0.2631, 0.5294], ["O", 0.5743, 0.2759, 0.8678], ["O", 0.809, 0.6159, 0.6163], ["B", 0.8794, 0.3135, 0.947], ["O", 0.0313, 0.4248, 0.8862], ["O", 0.0424, 0.4956, 0.5209], ["O", 0.1511, 0.634, 0.6272], ["O", 0.4304, 0.5872, 0.7494], ["B", 0.9024, 0.7871, 0.6826], ["O", 0.1187, 0.1192, 0.5491], ["O", 0.1049, 0.9061, 0.5156], ["O", 0.6978, 0.0012, 0.7413]]}, "definitions": "The barrier for holes is the channel's valence edge less the insulator's, and that for electrons is the insulator's conduction edge less the channel's. By our own rule, the glass's valence edge passes over one filled level for every 20 anions, which in oxides usually puts it 0.2 to 0.7 eV under the highest, and with nitrogen can put it further. Its conduction edge passes over up to as many empty levels that are spread over fewer than ten atoms.", "run_times": ["r²SCAN and HSE06 on the channel's crystal in our DFT code (8 atoms): 52 s on 16 vCPUs (AMD EPYC).", "melt, quench and vibrations of the glass with PET-MAD, 6 runs (110 atoms): 899 to 1,088 s each on 4 vCPUs (Intel Xeon).", "r²SCAN relaxation of the glass in our DFT code, 6 runs (110 atoms): 247 to 1,365 s each on 16 vCPUs (AMD EPYC, Intel Xeon).", "levels of the glass in our DFT code, once with HSE06 and twice with dielectric-dependent PBE0, 6 runs (110 atoms): 320 to 625 s each on 16 vCPUs (AMD EPYC, Intel Xeon).", "melt and quench of the insulator on the channel with PET-MAD, 10 runs (265 atoms): 1,028 to 1,504 s each on 16 vCPUs (AMD EPYC).", "r²SCAN relaxation of the stack in our DFT code, 10 runs (265 atoms): 371 to 854 s each on 16 vCPUs (AMD EPYC, Intel Xeon)."]}